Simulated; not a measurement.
{"formula": "Na2V(SO4)F3", "space_group": "P-1", "property": "band gap and magnetic moments under pressure", "method": {"name": "r²SCAN+U (U = 1 eV on V), from cells of slightly less and more volume with the shape and atoms relaxed, at 0 K", "program": "dft", "known_error": "In our tests of r²SCAN on nine mostly stiff crystals without moments, the gap's dE/d ln V was on average 1.0 eV from the measured one and its dE/dP 7 meV per GPa, though a soft crystal's error per GPa can be many times that, and those tests say nothing of a magnet's slopes."}, "notes": ["The remaining notes are on the crystal's structure and ground state.", "In our tests on oxides, the gap in r²SCAN with a U missed measured ones by 0.5 eV on average, and was about as often too wide as too narrow.", "r²SCAN+U can choose the wrong magnetic order, or give one to a crystal that really has none."], "caution": "Some of these results are doubtful; see the notes after them.", "values": {"gap_slope_with_pressure_meV_per_GPa": -22.2, "gap_slope_with_log_volume_eV": 1.15, "least_direct_gap_slope_with_log_volume_eV": 0.16, "log_moment_slope_with_log_volume": 0.06, "hydrostatic_bulk_modulus_GPa": 51.9}, "structure": {"cell": {"a": 6.336, "b": 6.408, "c": 7.411, "alpha": 66, "beta": 89.4, "gamma": 85.65}, "sites": [["Na", "2i", 0.2945, 0.3191, 0.2004], ["Na", "2i", 0.4647, 0.2244, 0.7139], ["V", "1a", 0, 0, 0], ["V", "1g", 0, 0.5, 0.5], ["S", "2i", 0.228, 0.7084, 0.7735], ["O", "2i", 0.0472, 0.7068, 0.6466], ["O", "2i", 0.1276, 0.7335, 0.9508], ["O", "2i", 0.3593, 0.8965, 0.6683], ["O", "2i", 0.355, 0.4885, 0.8491], ["F", "2i", 0.0781, 0.2263, 0.7333], ["F", "2i", 0.2651, 0.0218, 0.1066], ["F", "2i", 0.2871, 0.4956, 0.4231]], "relaxed_in": "r²SCAN+U (U = 1 eV on V)", "starting_structure": "a calculated one from the Materials Cloud three-dimensional crystals database, as copied in the data set Massive Atomic Diversity"}, "ground_state": {"method": "r²SCAN+U", "program": "dft", "energy_above_hull_meV_per_atom": 0, "band_gap_eV": 1.72, "magnetic_order": "ferrimagnetic"}, "notes_on_the_results": {"notes": ["With 2% less and more volume (steps of 0.02 in ln V), and the shape and atoms relaxed, in the same magnetic order, the pressure changes by +1.10 and −0.98 GPa, which is a bulk modulus of 51.9 GPa. Each 1% of volume changes a by 0.28%, b by 0.33% and c by 0.35%, and the angles too.", "The r²SCAN+U gap changes by −23 meV when squeezed and by +23 meV when stretched, so dE/d ln V is 1.15 eV and dE/dP is −22.2 meV per GPa.", "The least direct gap changes by −4 meV when squeezed and by +3 meV when stretched, so its dE/d ln V is 0.16 eV and its dE/dP is −3.2 meV per GPa.", "The integral of the spin density's size, which is 0.19 μB per atom, changes by −0.11% when squeezed and by +0.11% when stretched, so d ln m/d ln V is 0.06.", "A slope of under 1 eV in the volume is within the method's error, so even its sign is unsure.", "The remaining notes are on the crystal's structure and ground state.", "Its opposed V moments are equal, as in an antiferromagnet, and it counts as ferrimagnetic only because no symmetry relates their sites."]}, "run_times": {"this_property": ["r²SCAN+U relaxation in a fixed cell, 11 runs (22 atoms, 150 k-points, spin-polarised): from 90 s (4 steps) to 4.6 min (6 steps) on 16 vCPUs (AMD EPYC), summing to 28 min.", "r²SCAN+U single point with band energies, 3 runs (22 atoms, 150 k-points, spin-polarised): from 36 s (bands at 72 k-points) to 51 s (bands at 71 k-points) on 16 vCPUs (AMD EPYC), summing to 2.2 min.", "Together these used 8.1 vCPU-hours."]}}